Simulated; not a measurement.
{"conductor": "NiSi (MnP type)", "space_group": "Pnma", "boundary": "(011) twin boundary", "disorientation_deg": 62, "guest": "W in place of Si", "series": ["The resistance that guests add to the (011) twin boundary of NiSi (MnP type)", "The resistance that W adds to conductors' grain boundaries"], "method": "Landauer transmission at zero bias between two semi-infinite perfect crystals, from plane-wave PAW DFT in our DFT code, in r²SCAN, PBEsol and LAK (the meta-GGA of Lebeda, Aschebrock and Kümmel), all on one structure. The junction's potential comes from a slab of 140 atoms, with about 15 Å or more of each crystal, k-points that span 38 Å or more, a Gaussian smearing of 0.1 eV and no search for lower electronic states. Each crystal's potential comes from a bulk run of its own. The plane waves fade out smoothly around 480 eV in r²SCAN, 360 eV in PBEsol and 570 eV in LAK. The conductance per area, G, is averaged over the electrons' energies at 300 K, with the atoms at rest, and is summed over 752 inequivalent k-points in r²SCAN, which the program refined. With G₁ and G₂ the perfect crystals' ballistic conductances, the specific resistance is 1/G − (1/G₁ + 1/G₂)/2, a formula that takes the arriving electrons' directions to be randomised. 1 fΩ m² is 10⁻¹⁵ Ω m². Those sizes and methods are of the cell with 3.01 guests per nm². The clean boundary has the same cutoffs, in its own repeat.", "structure_found_by": "The clean boundary is flat, ordered and at 0 K. 854 trials on interatomic potentials, ranked by the learned potential PET-MAD, proposed its forms, at the crystal's own composition. r²SCAN relaxed the best in a periodic bicrystal, whose boundaries are about 14 Å apart, and this is the lowest that ended soundly, or the simplest that ties with it. It was then set between two perfect crystals at r²SCAN's lattice, which were held at the offset of that bicrystal's grains, and r²SCAN relaxed the 20 Å between them again, in a slab with about 7 Å or more of each. At 1.51 guests per nm², a learned potential proposed the guest's sites, r²SCAN relaxed 11 of them, and the lowest sound one was taken. Each denser cell starts from that site in a smaller repeat, with no new search, so it needn't be the lowest form at its coverage, and whether it would form wasn't calculated. Every cell was relaxed as a bicrystal with guests at one of its two boundaries, whose grains could part and slide, and then between perfect crystals as the clean one was. The guests are an ordered array, and not a random one. The dilute guest had no moment over 0.1 μB, so no cell has spin.", "tests": "On 15 ordered grain boundaries in 11 conductors, 25 Å of each crystal in the slab changed the resistance by at most 0.5%. Relaxing a region about 10 Å thicker around each of those boundaries changed its resistance by at most 2%. As a second code, SIESTA with TBtrans repeated 200 of our smaller ordered boundaries in PBEsol, on the same structures and by the same formula. Of those, 95 had a guest, and 183 were drawn at random. It gave no result on 2 more. Our DFT code's whole resistance differed from SIESTA's by a median 1.3%, and by at most 20%. In seven null tests, in which the guest was the host's own atom in a shaken supercell, the resistance came within 1.5% of the clean boundary's, and our margin for a real change is twice that. Without the refined run, what the guests add in the main method moved by a median 0.2% of the clean boundary's resistance, and by at most 3%, in 51 cells of 19 cases. A null test at copper's coherent twin was then 3.6% off, so without that run the margin is 7% at a boundary that reflects under a tenth.", "lab_check": "We found no usable measurement of what a known amount of an impurity adds to a boundary's resistance. On elemental metals' clean boundaries this method missed its lab check, as in earlier studies, since real polycrystals resisted up to several times as much.", "the_dilute_site": {"about": "In r²SCAN, PBEsol and RPBE, on r²SCAN's structures, scaled to each method's lattice, at a fixed length and at 0 K. A negative energy favours the boundary over the guest's lowest such site in the bulk. In 20 tests, twice the area moved such an energy by about 0.04 eV on average (3 to 6% of the mean size), and by 0.2 eV at most. The lab check above isn't of these energies.", "sort": "in place of Si", "distance_from_the_boundary's_plane_A": 1.0, "segregation_energy_eV": {"r²SCAN": -0.05, "PBEsol": -0.02, "RPBE": -0.05}}, "by_coverage": [{"guests_per_nm2": 1.51, "guests'_spacing_along_their_rows_and_between_those_A": [8.3, 8.0], "doubts": ["Some of these results are doubtful; see the notes after them."], "results": {"r²SCAN": {"specific_resistance_fOhm_m2": 2.01, "conductance_per_fOhm_m2": 0.2638, "perfect_crystal's_ballistic_conductance_per_fOhm_m2": 0.563, "percent_of_channels_reflected": 53.2, "program's_estimate_of_the_k_sum's_error_in_the_conductance_percent": 0.8}, "PBEsol": {"specific_resistance_fOhm_m2": 1.99, "conductance_per_fOhm_m2": 0.2671, "perfect_crystal's_ballistic_conductance_per_fOhm_m2": 0.57, "percent_of_channels_reflected": 53.2, "program's_estimate_of_the_k_sum's_error_in_the_conductance_percent": 0.8}, "LAK": {"specific_resistance_fOhm_m2": 2.03, "conductance_per_fOhm_m2": 0.2621, "perfect_crystal's_ballistic_conductance_per_fOhm_m2": 0.559, "percent_of_channels_reflected": 53.2, "program's_estimate_of_the_k_sum's_error_in_the_conductance_percent": 0.8}}, "clean_boundary's_specific_resistance_fOhm_m2": {"r²SCAN": 1.84, "PBEsol": 1.78, "LAK": 1.89}, "added_resistance_fOhm_m2": {"r²SCAN": 0.18, "PBEsol": 0.21, "LAK": 0.14}, "added_as_percent_of_the_clean": {"r²SCAN": 10, "PBEsol": 12, "LAK": 8}, "agreement": "All 3 methods with a value have it raise the resistance, by 8% to 12%.", "in_r²SCAN": {"guest's_neighbours_within_1.25_times_its_shortest_bonds_A": {"Ni": [2.42, 2.46, 2.5, 2.6, 2.68, 2.74, 2.99], "Si": [2.61, 2.68, 2.79, 2.81]}, "widening_over_the_clean_boundary_A": 0.15, "grains'_slide_from_the_start_A": 0.42, "largest_change_in_a_distance_under_3.5_A_from_the_start_A": 0.39, "guest's_Bader_charge_e": 0.76}, "notes_on_the_results": {"doubts": ["From its start at the searched site the grains slid by 0.4 Å, and neighbours' distances changed by up to 0.4 Å. So the boundary has changed its form, and the added resistance includes that.", "In r²SCAN and PBEsol and LAK this cell or the clean one lacks the second, refined self-consistent run, so their difference is less sure."]}}, {"guests_per_nm2": 3.01, "guests'_spacing_along_their_rows_and_between_those_A": [5.1, 6.5], "doubts": ["Some of these results are doubtful; see the notes after them."], "results": {"r²SCAN": {"specific_resistance_fOhm_m2": 2.99, "conductance_per_fOhm_m2": 0.2098, "perfect_crystal's_ballistic_conductance_per_fOhm_m2": 0.564, "percent_of_channels_reflected": 62.8, "program's_estimate_of_the_k_sum's_error_in_the_conductance_percent": 0.7}, "PBEsol": {"specific_resistance_fOhm_m2": 2.79, "conductance_per_fOhm_m2": 0.2201, "perfect_crystal's_ballistic_conductance_per_fOhm_m2": 0.571, "percent_of_channels_reflected": 61.4, "program's_estimate_of_the_k_sum's_error_in_the_conductance_percent": 0.7}, "LAK": {"specific_resistance_fOhm_m2": 3.18, "conductance_per_fOhm_m2": 0.2013, "perfect_crystal's_ballistic_conductance_per_fOhm_m2": 0.56, "percent_of_channels_reflected": 64.1, "program's_estimate_of_the_k_sum's_error_in_the_conductance_percent": 0.7}}, "clean_boundary's_specific_resistance_fOhm_m2": {"r²SCAN": 1.84, "PBEsol": 1.78, "LAK": 1.89}, "added_resistance_fOhm_m2": {"r²SCAN": 1.15, "PBEsol": 1.01, "LAK": 1.3}, "added_as_percent_of_the_clean": {"r²SCAN": 63, "PBEsol": 57, "LAK": 69}, "agreement": "All 3 methods with a value have it raise the resistance, by 57% to 69%.", "in_r²SCAN": {"guest's_neighbours_within_1.25_times_its_shortest_bonds_A": {"Ni": [2.51, 2.56, 2.58, 2.62, 2.66, 2.67, 2.71], "Si": [2.62, 2.66, 2.69, 2.73, 2.77]}, "widening_over_the_clean_boundary_A": 0.19, "grains'_slide_from_the_start_A": 1.28, "largest_change_in_a_distance_under_3.5_A_from_the_start_A": 1.17, "guest's_Bader_charge_e": 0.7}, "notes_on_the_results": {"doubts": ["From its start at the searched site the grains slid by 1.3 Å, and neighbours' distances changed by up to 1.2 Å. So the boundary has changed its form, and the added resistance includes that.", "In r²SCAN and PBEsol and LAK this cell or the clean one lacks the second, refined self-consistent run, so their difference is less sure."]}}], "the_boundary": {"about": "In r²SCAN, for the clean boundary in the periodic bicrystal. A bond joins unlike atoms within 2.94 Å. An atom is disturbed if its neighbours lie, as a root mean square, over a tenth of the shortest bond from their places in either grain.", "lattice_constants_A": [5.111, 3.345, 5.569], "energy_J_m2": 0.279, "excess_volume_A3_per_A2": 0.04, "repeat's_area_A2": 33.2, "the_boundary's_plane_is": "a glide plane", "disturbed_atoms_per_nm2": 12.0, "net_bonds_missing_per_nm2": 0.0, "shortest_distances_A": {"bicrystal": {"Ni–Ni": 2.6, "Ni–Si": 2.22, "Si–Si": 2.59}, "bulk": {"Ni–Ni": 2.64, "Ni–Si": 2.26, "Si–Si": 2.65}}}, "structure_at_3.01_guests_per_nm2": {"guest's_place_among_the_atoms_between_counted_from_0": 24, "repeat_in_the_plane_A": [[5.111, 0.0, 0.0], [0.0, 6.4961, 0.0]], "lower_crystal": {"fills_the_heights_below_A": 4.314, "vectors_A": [[5.111, 0.0, 0.0], [0.0, 6.4961, 0.0], [0.0, 1.7221, 2.8673]], "atoms_A": [["Ni", 3.856, 1.161, 8.44], ["Ni", 6.333, 4.409, 8.44], ["Ni", 8.889, 3.826, 8.79], ["Ni", 6.412, 0.578, 8.79], ["Si", 4.731, 4.052, 6.704], ["Si", 5.459, 2.526, 9.571], ["Si", 8.014, 0.935, 10.527], ["Si", 7.286, 2.461, 7.659]]}, "atoms_between_A": [["Si", 2.898, 3.972, 4.793], ["Si", 2.175, 0.725, 4.794], ["Ni", 3.855, 5.913, 5.565], ["Ni", 1.221, 2.672, 5.571], ["Ni", 3.773, 2.089, 5.921], ["Ni", 1.3, 5.34, 5.926], ["Si", 0.336, 0.79, 6.702], ["Si", 4.742, 4.03, 6.703], ["Si", 2.907, 5.671, 7.657], ["Si", 2.159, 2.421, 7.666], ["Ni", 3.85, 1.123, 8.455], ["Ni", 1.229, 4.371, 8.467], ["Ni", 1.301, 0.544, 8.754], ["Ni", 3.779, 3.763, 8.773], ["Si", 4.703, 5.723, 9.532], ["Si", 0.325, 2.46, 9.606], ["Si", 2.22, 4.03, 10.542], ["Si", 2.944, 0.84, 10.575], ["Ni", 1.221, 5.983, 11.116], ["Ni", 3.889, 2.757, 11.49], ["Ni", 3.779, 5.405, 11.612], ["Ni", 1.311, 2.184, 11.642], ["Si", 0.446, 4.265, 12.479], ["Si", 4.833, 0.73, 12.654], ["W", 2.296, 0.42, 13.239], ["Si", 2.777, 3.093, 13.48], ["Ni", 4.014, 5.2, 14.218], ["Ni", 1.486, 4.655, 14.489], ["Ni", 4.026, 1.463, 14.729], ["Ni", 1.534, 2.11, 15.145], ["Si", 0.621, 0.084, 15.313], ["Si", 4.902, 3.51, 15.523], ["Si", 2.668, 5.305, 16.302], ["Si", 3.188, 2.125, 16.688], ["Ni", 1.483, 3.479, 17.258], ["Ni", 4.174, 0.163, 17.275], ["Ni", 1.575, 0.708, 17.469], ["Ni", 4.069, 4.004, 17.665], ["Si", 0.654, 5.331, 18.372], ["Si", 5.09, 2.054, 18.397], ["Si", 3.15, 0.451, 19.301], ["Si", 2.444, 3.72, 19.343], ["Ni", 4.14, 5.022, 20.118], ["Ni", 1.516, 1.764, 20.141], ["Ni", 4.068, 2.349, 20.463], ["Ni", 1.586, 5.597, 20.481], ["Si", 5.013, 0.403, 21.238], ["Si", 0.628, 3.657, 21.25], ["Si", 2.464, 2.023, 22.215], ["Si", 3.193, 5.271, 22.204], ["Ni", 1.51, 0.071, 22.992], ["Ni", 4.144, 3.326, 22.99], ["Ni", 1.587, 3.911, 23.333], ["Ni", 4.067, 0.663, 23.325], ["Si", 5.015, 5.213, 24.115], ["Si", 0.636, 1.963, 24.115]], "upper_crystal": {"fills_the_heights_above_A": 24.594, "vectors_A": [[-5.111, 0.0, 0.0], [0.0, -6.4961, 0.0], [0.0, -1.7221, 2.8673]], "atoms_A": [["Ni", 6.622, 6.597, 22.985], ["Ni", 4.145, 3.349, 22.985], ["Ni", 1.589, 3.932, 23.336], ["Ni", 4.066, 7.181, 23.336], ["Si", 5.747, 3.706, 21.249], ["Si", 5.019, 5.232, 24.116], ["Si", 2.464, 6.823, 25.072], ["Si", 3.192, 5.297, 22.205]]}}, "run_times": ["r²SCAN relaxation between two leads, in our DFT code (96 atoms): 15 s on one H200.", "r²SCAN relaxation of a bicrystal and its third vector, in our DFT code, 4 runs (80 to 160 atoms): 22 to 299 s each on 32 vCPUs (AMD EPYC, Intel Xeon).", "r²SCAN relaxation between two leads, in our DFT code, 2 runs (96 to 192 atoms): 364 to 916 s each on 32 vCPUs (Intel Xeon).", "r²SCAN transmission in our DFT code, 2 runs (140 to 280 atoms): 98 to 239 s each on one H100.", "PBEsol transmission in our DFT code, 2 runs (140 to 280 atoms): 120 to 310 s each on one H100.", "LAK transmission in our DFT code, 3 runs (140 to 280 atoms): 76 to 295 s each on one H100.", "r²SCAN transmission in our DFT code (140 atoms): 1,315 s on 32 vCPUs (AMD EPYC).", "PBEsol transmission in our DFT code (140 atoms): 1,301 s on 32 vCPUs (AMD EPYC 9755)."]}